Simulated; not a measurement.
{"formula": "Cs2ZrO3", "space_group": "Cmcm", "property": "large polarons", "method": {"name": "r²SCAN, by Fröhlich's model and Feynman's solution of it, from the band masses, the Born charges and the vibrations at Γ", "program": "dft", "known_error": "In our tests on six simple semiconductors and halides, the electrons' coupling lay within 20% of the value that follows from measurements in five (listed by Devreese, arXiv:cond-mat/0004497) and was half of it in CuCl (whose measured phonon we took from memory), and holes, edges of d or f bands and compounds of Pb, Bi or Po weren't tested."}, "notes": ["Masses are in electron masses, at the polar phonons' energy from each band edge, and α is the Fröhlich coupling. The model leaves out short-range forces, which can trap a carrier whatever its α.", "Here k is in the reciprocal vectors of the cell that is given.", "The remaining notes are on the crystal's structure and ground state.", "The gap in r²SCAN is typically 20 to 30% too narrow, by our tests."], "caution": "Some of these results are doubtful; see the notes after them.", "structure": {"cell": {"a": 11.35, "b": 7.73, "c": 5.954}, "sites": [["Cs", "8g", 0.1632, 0.1459, 0.25], ["Zr", "4c", 0, 0.5833, 0.25], ["O", "4c", 0, 0.8313, 0.25], ["O", "8e", 0.3824, 0, 0]], "relaxed_in": "r²SCAN", "starting_structure": "a calculated one from the Materials Project"}, "values": {"electron_frohlich_coupling": 4.58, "electron_polaron_binding_meV": 163, "electron_polaron_mass_m_e": 3.3, "hole_frohlich_coupling": null, "hole_polaron_binding_meV": null, "hole_polaron_mass_m_e": null, "mean_longitudinal_polar_phonon_meV": 33}, "ground_state": {"method": "r²SCAN", "program": "dft", "energy_above_hull_meV_per_atom": 0, "magnetic_order": "none"}, "notes_on_the_results": {"notes": ["ε∞ is 3.33 and ε₀ is 13.6, and 1/ε∞ − 1/ε₀, as a mean over directions, is 0.221. The longitudinal polar modes that screen most lie between 9 and 84 meV. One mean stands for them only roughly.", "Electrons, at the zone-boundary point k = (1, 0, 0): the conductivity mass is 0.82, and α uses ⟨√m⟩² = 0.89. Summed over the polar modes, α is 4.58, and with a mean phonon of 33 meV the length √(ħ/2mω) is 11.3 Å. The polaron is bound by 163 meV, and its mass is 3.3. With the band's anisotropy, the coupling is taken to add to the polaron's mass as α = 5.09 would in a round band. By direction and band, the masses run from about 0.62 to 2.3 or more, so one mass stands for them only roughly.", "Holes, at the zone-boundary point k = (1, 0, 0): the conductivity mass is 1.9, and α uses ⟨√m⟩² = 2.4. Summed over the polar modes, α is 7.48, and with a mean phonon of 33 meV the length √(ħ/2mω) is 6.9 Å. The polaron is bound by 295 meV, and its mass is 180. With the band's anisotropy, the coupling is taken to add to the polaron's mass as α = 9.70 would in a round band. By direction and band, the masses run from about 0.87 to 9.2 or more, so one mass stands for them only roughly. The polaron's binding and mass are unsure, since so strongly coupled a carrier may well trap itself and hop, which a large polaron's model doesn't describe. None of these numbers for the holes counts as a value, since in r²SCAN another valley at a point near k = (0, 0.01, 0.41), or a flat stretch of the band, lies within 0.05 eV of their edge, and the model leaves that out."]}, "run_times": {"this_property": ["r²SCAN DFPT Γ-point phonons, permittivity and Born charges with their ground state (12 atoms, 36 k-points, further k-points of its own for the field's response): 18 s on 16 vCPUs (AMD EPYC).", "r²SCAN single point with band energies, 4 runs (12 atoms, 36 k-points): from 6 s (bands at 1 k-point) to 20 s (bands at 56 k-points) on 4 vCPUs (AMD EPYC), summing to 47 s.", "Together these used 7.9 vCPU-minutes."]}}